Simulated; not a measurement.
{"series": "CHCCCHCO* → CHCCCH* + CO*, on the clean faces of conductors", "what_changes": "the face", "about": "These values are gathered from the members' own records, and the series may have further members that aren't given here. A pair of members is compared in the methods that have both. The methods disagree on it if two put it in opposite orders, each by more than any stated margin, and it's otherwise too close to tell if one is within that margin. Signs are counted likewise. A percentage is null where the mean size is within the margin. Agreement between methods doesn't show that they're right.", "quantities": [{"quantity": "the reaction's energy, in eV", "methods_and_checks": ["Plane-wave PAW DFT. rev-vdW-DF2 made the structures and vibrations, from starts that learned potentials proposed, and r²SCAN+rVV10, optB88-vdW and RPBE are single points on those structures. optB88-vdW is close kin to rev-vdW-DF2, so their agreement shows little, and RPBE has no dispersion, so it binds large fragments too weakly. A star marks what is adsorbed. Each fragment is alone in its cell on a clean face, where a film that grows is crowded and rough. Energies are electronic, with no zero-point energy unless they say so. Against 9 binding energies of H, O and small molecules on Ru, Rh and Ir, derived from measurements, the mean absolute error was 0.33 eV (29% of the mean size) in rev-vdW-DF2, 0.49 (43%) in r²SCAN+rVV10, 0.33 (29%) in optB88-vdW and 0.29 (25%) in RPBE. In rev-vdW-DF2, all of them were too strong. RPBE's error is mostly that of NH₃ and two alkanes, which it binds too weakly or not at all. In rev-vdW-DF2, 7 differences between them of over 0.2 eV (0.61 on average) were 25% off, and 100% had the right sign. So rev-vdW-DF2 missed our pass mark (0.2 eV and 25%, with differences under 50% off and 85% right in sign). Trends between faces are barely tested. No measured case had a halogen, a precursor or a large ligand, or was on Mo or a compound."], "members": [{"member": "Ir(100)", "rev-vdW-DF2": -1.22, "r²SCAN+rVV10": -1.37, "optB88-vdW": -1.22, "RPBE": -1.36}, {"member": "Rh(100)", "rev-vdW-DF2": -0.84, "r²SCAN+rVV10": -0.85, "optB88-vdW": -0.87, "RPBE": -1.07}], "agreement": {"margin": 0.05, "all methods but RPBE": {"on_each_member's_sign": {"agree": 2, "disagree": 0}, "on_each_pair's_order": {"agree": 1, "disagree": 0}}, "all methods": {"on_each_member's_sign": {"agree": 2, "disagree": 0}, "on_each_pair's_order": {"agree": 1, "disagree": 0}}, "r²SCAN+rVV10 against rev-vdW-DF2": {"on_each_member's_sign": {"agree": 2, "disagree": 0}, "on_each_pair's_order": {"agree": 1, "disagree": 0}, "mean_difference": -0.08, "mean_absolute_difference_as_percent_of_the_mean_size": 7.8, "mean_absolute_difference_in_changes_between_members_as_percent_of_their_mean_size": 36.8}, "optB88-vdW against rev-vdW-DF2": {"on_each_member's_sign": {"agree": 2, "disagree": 0}, "on_each_pair's_order": {"agree": 1, "disagree": 0}, "mean_difference": -0.015, "mean_absolute_difference_as_percent_of_the_mean_size": 1.5, "mean_absolute_difference_in_changes_between_members_as_percent_of_their_mean_size": 7.9}, "RPBE against rev-vdW-DF2": {"on_each_member's_sign": {"agree": 2, "disagree": 0}, "on_each_pair's_order": {"agree": 1, "disagree": 0}, "mean_difference": -0.185, "mean_absolute_difference_as_percent_of_the_mean_size": 18.0, "mean_absolute_difference_in_changes_between_members_as_percent_of_their_mean_size": 23.7}}}, {"quantity": "the barrier, as the rise from the reactants to the highest of them, the top and the products, in eV", "methods_and_checks": ["Plane-wave PAW DFT. rev-vdW-DF2 made the structures and vibrations, from starts that learned potentials proposed, and r²SCAN+rVV10, optB88-vdW and RPBE are single points on those structures. optB88-vdW is close kin to rev-vdW-DF2, so their agreement shows little, and RPBE has no dispersion, so it binds large fragments too weakly. A star marks what is adsorbed. Each fragment is alone in its cell on a clean face, where a film that grows is crowded and rough. Energies are electronic, with no zero-point energy unless they say so. Against 15 barriers of small molecules on Ru, Rh, Ir and NiAl, derived from measurements (three are those of functionals that match molecular beams, one of them RPBE), the mean absolute error was 0.41 eV (46% of the mean size) in rev-vdW-DF2, 0.50 (55%) in r²SCAN+rVV10, 0.35 (39%) in optB88-vdW and 0.16 (18%) in RPBE. On average rev-vdW-DF2 put the 7 from the gas 0.56 eV (77%) too low, the 5 splittings on the surface 0.29 eV (31%) too low and the 3 recombinations 0.28 eV (22%) too high. In rev-vdW-DF2, 29 differences between them of over 0.2 eV (0.87 on average) were 58% off, and 86% had the right sign. So rev-vdW-DF2 missed our pass mark (0.2 eV and 25%, with differences under 50% off and 85% right in sign). RPBE met it. Trends between faces are barely tested. No measured case had a halogen, a precursor or a large ligand, or was on Mo or a silicide."], "members": [{"member": "Ir(100)", "rev-vdW-DF2": 0.36, "r²SCAN+rVV10": 0.33, "optB88-vdW": 0.39, "RPBE": 0.3}, {"member": "Rh(100)", "rev-vdW-DF2": 0.58, "r²SCAN+rVV10": 0.67, "optB88-vdW": 0.57, "RPBE": 0.33}], "agreement": {"margin": 0.05, "all methods but RPBE": {"on_each_member's_sign": {"agree": 2, "disagree": 0}, "on_each_pair's_order": {"agree": 1, "disagree": 0}}, "all methods": {"on_each_member's_sign": {"agree": 2, "disagree": 0}, "on_each_pair's_order": {"agree": 0, "disagree": 0, "too_close_to_tell": 1}}, "r²SCAN+rVV10 against rev-vdW-DF2": {"on_each_member's_sign": {"agree": 2, "disagree": 0}, "on_each_pair's_order": {"agree": 1, "disagree": 0}, "mean_difference": 0.03, "mean_absolute_difference_as_percent_of_the_mean_size": 12.8, "mean_absolute_difference_in_changes_between_members_as_percent_of_their_mean_size": 54.5}, "optB88-vdW against rev-vdW-DF2": {"on_each_member's_sign": {"agree": 2, "disagree": 0}, "on_each_pair's_order": {"agree": 1, "disagree": 0}, "mean_difference": 0.01, "mean_absolute_difference_as_percent_of_the_mean_size": 4.3, "mean_absolute_difference_in_changes_between_members_as_percent_of_their_mean_size": 18.2}, "RPBE against rev-vdW-DF2": {"on_each_member's_sign": {"agree": 2, "disagree": 0}, "on_each_pair's_order": {"agree": 0, "disagree": 0, "too_close_to_tell": 1}, "mean_difference": -0.155, "mean_absolute_difference_as_percent_of_the_mean_size": 33.0, "mean_absolute_difference_in_changes_between_members_as_percent_of_their_mean_size": 86.4}}}]}